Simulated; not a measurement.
{"formula": "AgCdInSe3", "space_group": "Cm", "property": "point defect", "of": {"defect": "Y on Cd's site"}, "method": {"name": "HSE06 supercell at one k-point, with the atoms held where r²SCAN+rVV10 left them after a search in PBEsol, and corrected for its size", "program": "VASP 6.6.1, with our DFT code for the band gap and the permittivities, and pydefect 0.10.1 for the correction", "known_error": "Twenty donors' levels were 0.13 eV from measured ones on average, but the eight deeper than 0.1 eV were 0.3 off and the worst 1.2."}, "notes": ["Charges from +1 to −1 were calculated, in a supercell of 48 atoms whose images lie 10.5 Å apart. There, at one mean-value k-point, away from Γ, VASP relaxed nine defect structures with PBEsol, and then, with r²SCAN+rVV10, the best at each charge that the defect held. A relaxation stops, often at its first step in the second functional, once it is predicted to gain under 4 meV more in the first or 8 meV in the second, and that gain is counted. One that runs out of steps may have up to 50 meV left. The size correction (after Kumagai and Oba) uses a static permittivity of 10.0 to 11.1 by axis, from our DFT code's perturbation theory with r²SCAN. That functional gives this crystal a direct gap of only 0.22 eV, so the permittivity is a rough one, from a coarse k-mesh that avoids the points of high symmetry.", "A shallow level's depth isn't the hybrid's own, since the model takes its mass and permittivity from the study in r²SCAN.", "The remaining notes are on the crystal's structure and ground state.", "r²SCAN+rVV10 puts Cu's and Ag's filled d levels too high, so such a compound's gap is typically 0.6 to 1.1 eV too narrow, and can close."], "caution": "Some of these results are doubtful; see the notes after them.", "structure": {"cell": {"a": 14.222, "b": 4.262, "c": 6.125, "beta": 115.62}, "sites": [["Ag", "2a", 0, 0, 0], ["Cd", "2a", 0.3344, 0, 0.3319], ["In", "2a", 0.6626, 0, 0.6458], ["Se", "2a", 0.1652, 0, 0.9042], ["Se", "2a", 0.4988, 0, 0.2459], ["Se", "2a", 0.831, 0, 0.5826]], "relaxed_in": "r²SCAN+rVV10", "starting_structure": "a calculated one, made by putting other elements into a structure from the Materials Project or the Crystallography Open Database and relaxing it with the learned potential PET-OMat"}, "values": {"host_band_gap_eV": 0.74, "stable_charges": [1, 0], "transition_levels": [{"charges": "+1/0", "above_valence_band_eV": 0.73, "below_conduction_band_eV": 0.01, "kind": "shallow donor"}]}, "ground_state": {"method": "r²SCAN+rVV10", "program": "our DFT code", "energy_above_hull_meV_per_atom": 14, "magnetic_order": "none"}, "notes_on_the_results": {"notes": ["VASP then ran HSE06 on two of the defect's structures and on the perfect cell, with the atoms held. Those are the states that were stable in r²SCAN or might become so, and the hybrid hasn't tested any other charge. The valence-band top is the perfect cell's highest level, moved by r²SCAN's step from its k-point to the true top, and the gap of 0.7 eV is HSE06's by our DFT code.", "As the Fermi level rises through the gap, the defect's charge goes from +1 to 0. (+1/0) is shallow: no deeper state of its electron was found, and a hydrogen-like model with a calculated band mass of 0.09 free-electron masses binds it by roughly 0.011 eV. No negative state was found to be stable in the gap.", "Counting from the valence-band top, the study from r²SCAN+rVV10's energies, in the same gap, has (+1/0) shallow, about 0.011 eV from the conduction-band bottom by a hydrogen-like model.", "At a charge of +1, it has 4 Se at 2.70 to 2.77 Å, where Cd had 4 Se at 2.61 to 2.68 Å.", "At a charge of −1 the extra electrons spread widely from each of the search's usual starting structures that settled in PBEsol, whose conduction band lies too low. So three distorted starting structures were relaxed again at a k-point where that band lies 0.16 eV higher. The lowest structure that kept those electrons localised was relaxed in r²SCAN+rVV10 at the usual k-point, and kept them there too.", "With so narrow a gap in r²SCAN the bands are far from parabolic, so the band mass is rough, and so is a shallow level's depth. Only the nearest neighbours are listed, so longer bonds may be left out."]}, "run_times": {"this_property": ["Our DFT code, r²SCAN single point, 2 runs (6 atoms): 9 s (60 k-points) and 12 s (243 k-points) on 4 vCPUs.", "Our DFT code, r²SCAN single point with band energies, 4 runs (6 atoms, 135 k-points): from 10 s (bands at 5 k-points) to 32 s (bands at 205 k-points) on 4 vCPUs, summing to 80 s.", "Our DFT code, HSE06 single point with band energies, 2 runs (6 atoms, 135 k-points): 2.5 min (bands at 1 k-point) and 3.6 min (bands at 5 k-points) on 16 vCPUs (AMD EPYC).", "Our DFT code, HSE06 single point (6 atoms, 135 k-points): 2.6 min on 16 vCPUs (AMD EPYC).", "Our DFT code, r²SCAN DFPT permittivity and Born charges with their ground state (6 atoms, 48 k-points): 3.6 min on 4 vCPUs (AMD EPYC).", "Our DFT code, r²SCAN DFPT Γ-point phonons with their ground state (6 atoms, 48 k-points): 4.3 min on 16 vCPUs (AMD EPYC).", "pydefect, finite-size charge corrections, 13 runs: 2 to 3 s each on 4 vCPUs, summing to 30 s.", "Its runs, timed or not, include those on the perfect crystal, and the semilocal search for the defect's structures."]}}